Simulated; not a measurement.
{"formula": "ScZr2Ag", "space_group": "P4mm", "property": "Bader charges", "method": {"name": "r²SCAN, with Bader's analysis of the density", "program": "our DFT code", "known_error": "In our tests on over 100 crystals, our DFT code's and VASP's mean charges of an element differed by 0.01 e in the median, and by about 0.3 e at most, in perchlorates, where our DFT code's match a calculation with all the electrons."}, "notes": ["Sites are numbered by element in the order of the structure's list, and are given only where an element's atoms differ by 0.05 e or more.", "A Bader charge is not an oxidation state: in a salt it's usually smaller, and in an alloy it also counts how the atoms share the space.", "Our own script averages the atoms' charges, and gives any maximum of the density on a bond between two like atoms of a non-metal or metalloid to those atoms.", "Electrons between the atoms, as in an electride, count as an atom's unless the density has a maximum there."], "caution": "The crystal's structure or ground state is in some doubt; see the notes after the results.", "structure": {"cell": {"a": 3.234, "c": 8.353}, "sites": [["Sc", "1a", 0, 0, 0], ["Zr", "1a", 0, 0, 0.4641], ["Zr", "1b", 0.5, 0.5, 0.7231], ["Ag", "1b", 0.5, 0.5, 0.2238]], "relaxed_in": "r²SCAN", "starting_structure": "a calculated one from the Alexandria database"}, "values": {"mean_charges_e": {"Sc": 1.21, "Zr": 0.06, "Ag": -1.33}, "charges_of_unlike_sites_e": {"Zr1": 0.39, "Zr2": -0.27}, "mean_basin_volumes_Å3": {"Sc": 14.0, "Zr": 23.7, "Ag": 25.9}}, "ground_state": {"method": "r²SCAN", "program": "our DFT code", "energy_above_hull_meV_per_atom": 50, "magnetic_order": "antiferromagnetic", "kind_of_order_is_decided_in_this_method": false}, "notes_on_the_results": {"notes": ["The remaining notes are on the crystal's structure and ground state.", "The magnetic order is undecided, since the lowest states are too close to rank with confidence. DFT often gives a metal weak moments that the real one lacks, so this one's may not be real."]}, "run_times": {"this_property": ["Our DFT code, r²SCAN single point with Bader charges (8 atoms, 1,350 k-points, spin-polarised): 1.7 min on 16 vCPUs (AMD EPYC)."]}}